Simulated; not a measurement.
{"fragment": "acac", "formula": "C5H7O2", "covered_by": "O*, 6 in the cell, or 6.4 a nm²", "abbreviations": {"acac": "acetylacetonate, C5H7O2"}, "face": "NiAl(110)", "about": "Part of a network of reactions for the thermal atomic layer deposition of NiAl on itself. The slab was cut from the crystal at rev-vdW-DF2's lattice (a = 2.881 Å), and is 6.2 Å thick, with its lowest 50% of atoms held and Al and Ni outermost. In rev-vdW-DF2 it had the lowest surface energy of 8 endings of 5 low-index faces that aren't polar, each in its smallest cell, at chemical potentials midway between those of the film's equilibria with its two neighbouring solids. In rev-vdW-DF2's tests of this slab with Cl, CO and an adatom, a finer k-mesh than the energies' moved an energy of adsorption by up to 0.02 eV (1.2%), a wider cell (where the site was the same) by 0.01 eV (1.1%), and more held layers by 0.04 eV (2.9%), where the percentages are of those energies' mean size.", "method": "Plane-wave PAW DFT in our DFT code. rev-vdW-DF2 made the structures and vibrations, from starts that learned potentials proposed, and r²SCAN+rVV10, optB88-vdW and RPBE are single points on those structures. optB88-vdW is close kin to rev-vdW-DF2, so their agreement shows little. RPBE has no dispersion, so it binds large fragments too weakly, to the slab and to each other. A star marks what is adsorbed. Energies are electronic, with no zero-point energy unless they say so. PET-MAD ran with D3 dispersion. The slab is Al32Ni32, with its lowest 32 atoms held, in a cell of 0.94 nm² by 25 Å, with a dipole correction. Its k-mesh is 2×2 shifted for structures and 3×3 for energies, which are extrapolated from a Gaussian smearing of 0.2 eV. Each energy had a search for lower electronic states. rev-vdW-DF2's also tested for a magnet, and the other methods have spin only where it found one. In a bond or a structure the slab's atoms are marked (s) and the layer's (l), and z is from the slab's highest atom under the layer alone. Atoms count as bonded within 1.22 times the sum of their covalent radii plus 0.1 Å, and hollows of different stacking aren't told apart. Wavenumbers are with the slab held still, so by the reduced mass the stretch of a bond to one of its atoms is too low, by up to about half where that atom is much the lighter. The layer is held still too, so the stretch of a heavy atom's bond to one of its light atoms can be several times too low. The layer's copies are spectators, and whatever the equation names is added to them. Every structure has that same count, which stay whole on the slab but are arranged anew, and its energy is taken against the layer alone, as its own search arranged it, which needn't be the lowest way. What is added can squeeze the spectators into the rest of a small cell, which can cost more than on a wide face at this coverage. Only a metal atom that is added, bare or in a complex, may bond to spectators, and not if one of its ligands is their like. Any other bond to one counts as another species, and so as another step. Whether such a layer would form, or last at a process's temperature, isn't tested here.", "the_layer_alone_in_rev-vdW-DF2": {"copies_by_their_bonds": {"O to 2 Al and 1 Ni": 6}}, "known_errors": ["Against 9 binding energies of H, O and small molecules on Ru, Rh and Ir, derived from measurements, the mean absolute error was 0.33 eV (29% of the mean size) in rev-vdW-DF2, 0.49 (43%) in r²SCAN+rVV10, 0.33 (29%) in optB88-vdW and 0.29 (25%) in RPBE. In rev-vdW-DF2, all of them were too strong. RPBE's error is mostly that of NH₃ and two alkanes, which it binds too weakly or not at all. In rev-vdW-DF2, 7 differences between them of over 0.2 eV (0.61 on average) were 25% off, and 100% had the right sign. So rev-vdW-DF2 missed our pass mark (0.2 eV and 25%, with differences under 50% off and 85% right in sign). Trends between faces are barely tested. No measured case had a halogen, a precursor or a large ligand, or was on Mo or a compound.", "That check is of clean faces. Among spectators only two values were checked, water's binding among O on Ru and CO's barrier to burning among O on Rh (with 0.44 of a layer, against the measured 0.5), and the mean absolute error was 0.18 eV (20% of the mean size) in rev-vdW-DF2, 0.33 (37%) in r²SCAN+rVV10, 0.18 (21%) in optB88-vdW and 0.27 (30%) in RPBE. These are too few for a pass.", "A lower arrangement may exist. A fragment that is no step's reactant has seldom had such a start.", "Of 161 random states and tops on covered faces, a search twice as long from another seed found one lower by over 0.1 eV for 29 (18%), by 1.12 eV at most, and only a higher one for 25. It found one for 1 of the 2 that had none.", "In 14 random cases with no spin in the narrower cells, VASP's r²SCAN+rVV10 gave the saddles' heights over their two ends within 0.008 eV of this program's on average (1.0% of their mean size), and 0.04 eV at worst."], "search": "The learned potential PET-MAD relaxed 72 starts, and then 48 changes to the lowest. Another learned potential relaxed the lowest again. DFT relaxed 5 of the proposed structures.", "reaction": "5 CH4(g) + 2 H2O(g) → acac* + 8.5 H2(g)", "its_energy_eV": {"covered": {"rev-vdW-DF2": 3.55, "r²SCAN+rVV10": 4.19, "optB88-vdW": 3.24, "RPBE": 5.74, "range": "2.50 eV, 60% of their mean size (0.95 eV without RPBE)", "signs": "agree"}, "clean": {"rev-vdW-DF2": 4.01, "r²SCAN+rVV10": 4.61, "optB88-vdW": 3.7, "RPBE": 5.82}}, "rise_from_the_clean_face_eV": {"rev-vdW-DF2": -0.46, "r²SCAN+rVV10": -0.43, "optB88-vdW": -0.46, "RPBE": -0.08, "range": "0.38 eV, 106% of their mean size (0.03 eV without RPBE)", "signs": "agree"}, "in_rev-vdW-DF2": {"bonded": "O to 2 Al (×2)", "bonded_on_the_clean_face": "O to 1 Al (×2)", "bonds_to_the_slab_Å": {"O6–Al(s)": [1.99, 2.07], "O14–Al(s)": [1.99, 2.07]}, "own_bonds_Å": {"C1–C5": 1.48, "C5–O6": 1.32, "C5–C7": 1.4, "C7–C9": 1.4, "C9–C10": 1.48, "C9–O14": 1.32}, "bader_charge_e": -1.07, "bader_charges_e": {"C1": 0.01, "C5": 0.64, "O6": -1.37, "C7": 0.01, "C9": 0.64, "C10": 0.01, "O14": -1.38}, "work_function_eV": {"the_layer_alone": 5.46, "with_it": 3.83}, "wavenumbers_cm-1": "57 71 81 143 159 171 178 183 200 208 279 410 422 510 544 612 655 795 915 917 994 998 1004 1017 1153 1271 1280 1348 1350 1368 1412 1413 1423 1454 1525 2912 2913 2980 2982 3053 3054 3116", "to_the_nearest_spectators_Å": ["H13–O(l) 2.65", "H2–O(l) 2.65", "O14–O(l) 3.07"], "structure_Å": "C1 0.00 0.00 3.12; H2 0.39 -0.85 2.53; H3 0.38 -0.08 4.15; H4 -1.10 -0.08 3.11; C5 0.43 1.26 2.47; O6 -0.10 1.50 1.28; C7 1.36 2.13 3.04; H8 1.75 1.86 4.02; C9 1.87 3.30 2.47; C10 2.92 4.13 3.12; H11 3.11 3.80 4.15; H12 2.63 5.19 3.11; H13 3.85 4.04 2.53; O14 1.47 3.72 1.28; Al(s) 0.44 2.78 -0.13; Al(s) -1.15 0.44 -0.16; Al(s) 2.11 5.06 -0.16; O(l) 5.77 4.29 0.73; O(l) 0.79 -2.75 0.73; O(l) 2.49 6.57 0.75"}, "run_times": ["a search for a fragment's layers with the learned potential PET-MAD (80 atoms): 1,300 s on 16 vCPUs (AMD EPYC).", "anneals by molecular dynamics, and relaxations with a learned potential, and not DFT (70 atoms): 71 s on one shared H100.", "relaxations with a learned potential, and not DFT, 2 runs (70 to 84 atoms): 1 to 2 s each on one shared H100.", "rev-vdW-DF2 relaxation of a slab in our DFT code, 9 runs (70 to 84 atoms): 24 to 410 s each on 16 vCPUs (AMD EPYC, Intel Xeon).", "rev-vdW-DF2 single point on a slab in our DFT code, with a search for lower electronic states, 5 runs (70 to 84 atoms): 46 to 322 s each on 16 vCPUs (AMD EPYC, Intel Xeon).", "a search for a fragment's poses with the learned potential PET-MAD (78 atoms): 501 s on 16 vCPUs (AMD EPYC).", "a search for a fragment's poses among spectators with the learned potential PET-MAD (84 atoms): 659 s on 16 vCPUs (Intel Xeon).", "r²SCAN+rVV10 single point on a slab in our DFT code, with a search for lower electronic states, 2 runs (70 to 84 atoms): 155 to 182 s each on 16 vCPUs (Intel Xeon).", "optB88-vdW single point on a slab in our DFT code, with a search for lower electronic states, 2 runs (70 to 84 atoms): 64 to 90 s each on 16 vCPUs (Intel Xeon).", "RPBE single point on a slab in our DFT code, with a search for lower electronic states, 2 runs (70 to 84 atoms): 30 to 73 s each on 16 vCPUs (AMD EPYC, Intel Xeon).", "rev-vdW-DF2 force constants of an adsorbate by finite differences in our DFT code, 3 runs (84 atoms): 258 to 1,108 s each on 16 vCPUs (AMD EPYC, Intel Xeon)."]}